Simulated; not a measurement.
{"formula": "HfNbN", "space_group": "P3m1", "property": "band gap", "method": {"name": "HSE06, without phonons or spin–orbit coupling", "program": "dft", "known_error": "In our tests HSE06 closed several narrow gaps, of up to 0.3 eV, and an optical one of 0.75 eV. A zero can also be false where the real crystal has a lower symmetry."}, "notes": ["The calculation keeps the crystal's symmetry, so it could miss a gap that needs orbitals or charges to order, or atoms to pair."], "structure": {"cell": {"a": 3.159, "c": 5.025}, "sites": [["Hf", "1a", 0, 0, 0], ["Nb", "1b", "1/3", "2/3", 0.4962], ["N", "1c", "2/3", "1/3", 0.7475]], "relaxed_in": "r²SCAN", "starting_structure": "a calculated one from the Alexandria database"}, "values": {"band_gap_eV": 0.0}, "ground_state": {"method": "r²SCAN", "program": "dft", "energy_above_hull_meV_per_atom": 78, "band_gap_eV": 0.0, "band_gap_with_spin_orbit_eV": 0.0, "magnetic_order": "none"}, "run_times": {"this_property": ["HSE06 single point with band energies (3 atoms, 450 k-points, bands at 4 k-points): 29 s on 16 vCPUs (Intel Xeon).", "HSE06 single point (3 atoms, 450 k-points): 10 s on 16 vCPUs (Intel Xeon).", "Together these used 10 vCPU-minutes."]}}